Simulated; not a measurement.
{"formula": "Cu3Au3Zn", "space_group": "P6_3/m", "property": "Bader charges", "method": {"name": "r²SCAN, with Bader's analysis of the density", "program": "our DFT code", "known_error": "In our tests on over 100 crystals, our DFT code's and VASP's mean charges of an element differed by 0.01 e in the median, and by about 0.3 e at most, in perchlorates, where our DFT code's match a calculation with all the electrons."}, "notes": ["A Bader charge is not an oxidation state: in a salt it's usually smaller, and in an alloy it also counts how the atoms share the space.", "Our own script averages the atoms' charges, and gives any maximum of the density on a bond between two like atoms of a non-metal or metalloid to those atoms.", "Electrons between the atoms, as in an electride, count as an atom's unless the density has a maximum there.", "The values leave out spin–orbit coupling."], "structure": {"cell": {"a": 7.301, "c": 4.391}, "sites": [["Cu", "6h", 0.0449, 0.2205, 0.25], ["Au", "6h", 0.4525, 0.3622, 0.25], ["Zn", "2c", "1/3", "2/3", 0.25]], "relaxed_in": "r²SCAN", "starting_structure": "a calculated one from the Alexandria database"}, "values": {"mean_charges_e": {"Cu": 0.22, "Au": -0.43, "Zn": 0.65}, "mean_basin_volumes_Å3": {"Cu": 11.4, "Au": 18.6, "Zn": 11.1}}, "ground_state": {"method": "r²SCAN", "program": "our DFT code", "energy_above_hull_meV_per_atom": 17, "magnetic_order": "none"}, "run_times": {"this_property": ["Our DFT code, r²SCAN single point with Bader charges (14 atoms, 539 k-points): 16 s on 16 vCPUs (AMD EPYC)."]}}